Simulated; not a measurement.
{"formula": "Cs3NaNp2O9", "space_group": "P-3m1", "property": "Mössbauer parameters", "of": {"nucleus": "237Np"}, "method": {"name": "r²SCAN", "program": "dft", "known_error": "In our tests its isomer shifts missed 6 measured ones by 6 mm/s on average, of a range of 92."}, "notes": ["The parameters are for atoms at rest. They are calculated with harder PAW data than usual. Velocities are for the γ ray of 59.54 keV. The coupling is eQVzz, for the ground level's tabulated quadrupole moment Q of +3886 mb (Stone, IAEA, INDC(NDS)-0833, 2021).", "The isomer shift is against NpAl₂, from the density at the nucleus by a straight line that is fitted to the measured shifts of 6 sites. So few sites, of which only one is in a metal, make the known error itself unsure. The one of Np(VI) was missed by 16 mm/s when it was left out of the fit. We haven't compared this nucleus's calculated couplings with measured ones.", "Spin–orbit coupling is left out, which can move the gradients at and beside Np. In our tests it moved some heavy elements' by next to nothing, and Bi's in Bi₂Se₃ by over half.", "The remaining notes are on the crystal's structure and ground state.", "Where empty 5f levels set the gap, that in r²SCAN can be far narrower than a hybrid functional's, and we haven't tested it against measurement.", "With spin–orbit coupling a gap in r²SCAN is usually too narrow, so it needn't be nearer the real one than the gap without."], "values": {"sites": {"Np": {"isomer_shift_mm_per_s": -76, "quadrupole_coupling_mm_per_s": 47.19, "Vzz_1e21_V_per_m2": 24.1, "asymmetry": 0, "Vzz_axis": "along c"}}}, "structure": {"cell": {"a": 6.277, "c": 7.759}, "sites": [["Cs", "1a", 0, 0, 0], ["Cs", "2d", "1/3", "2/3", 0.3513], ["Na", "1b", 0, 0, 0.5], ["Np", "2d", "1/3", "2/3", 0.8478], ["O", "3e", 0.5, 0, 0], ["O", "6i", 0.1888, 0.8112, 0.704]], "relaxed_in": "r²SCAN", "starting_structure": "a calculated one from the Alexandria database"}, "ground_state": {"method": "r²SCAN", "program": "dft", "energy_above_hull_meV_per_atom": 85, "magnetic_order": "none"}, "run_times": {"this_property": ["r²SCAN single point with electric field gradients (15 atoms, 144 k-points, 800 eV cutoff): 2.4 min on 4 vCPUs (Intel Xeon)."]}}